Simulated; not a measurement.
{"property": "capture of carriers at a defect's level", "host": "silicon", "formula": "Si", "space_group": "Fd-3m", "defect": "Bi on a site of Si next to Zn on a site of Si", "symbol": "Bi_Si–Zn_Si", "level": "(0/-1)", "series": ["Capture at the levels of Bi_Si–Zn_Si in silicon", "Capture at the (0/-1) level of Bi_Si in silicon, alone and with a neighbouring defect", "Capture at the (0/-1) level of Zn_Si in silicon, alone and with a neighbouring defect"], "method": "Every value is calculated by DFT, and not measured, in our plane-wave PAW DFT code. Each is under its method's name: the screened hybrid HSE06; DD-r²SCAN, which is r²SCAN with a share of 1/ε∞ = 0.089 of unscreened exact exchange; the middle-range hybrid HISS; or plain r²SCAN, whose gap is too narrow. The cell has 216 sites, on r²SCAN's lattice, with a shifted 2×2×2 k-mesh and smooth cutoffs centred on 300 eV (HSE06 and HISS) and 360 eV (DD-r²SCAN and r²SCAN). Each charge's start came from a search of many sites, shapes and spins in r²SCAN and HSE06, on an earlier build. HSE06 relaxed those starts. To find two states that a downhill path joins, one charge's structure is then given the other charge and relaxed. Each method relaxed both states at those spins, and followed each along the line through the minima, with closed shells kept unpolarised. Lower electronic states were searched for at both minima's structures, and not at the other points. The points take a looser SCF tolerance than the default, which moved a test's energy by under 0.2 meV. Where the carrier leaves its orbital on the defect, the difference of the two curves is extended as a straight line. Levels have Kumagai and Oba's correction (Phys. Rev. B 89, 195205), and count from that method's own band edges. Cross-sections follow Alkauskas, Yan and Van de Walle (Phys. Rev. B 90, 075202), on each method's anharmonic curves. All take HSE06's electron–phonon coupling with the bands within 26 meV of the edge, uncorrected for the cell's charge, and a point charge's Sommerfeld factor at HSE06's harmonic mean mass. That analysis is by our own code. There is no spin–orbit coupling, dispersion term, vibrational entropy or narrowing of the gap by vibrations.", "lab_check": {"result": "This kind missed most of the marks that were set before it was compared with measurements. Only its levels passed. The figures are HSE06's, mostly for Si, Ge and GaN, and no gate oxide or silicon nitride was checked.", "levels": "Passed in HSE06 and DD-r²SCAN, and missed in the other two. 55 of 57 were found, and missed by 0.13 eV on average (10% of the gap), and by up to 0.67. DD-r²SCAN's missed by 0.13, HISS's by 0.18 and r²SCAN's by 0.28. Differences within a host missed by 0.14 eV, which is 90% of their mean size, though those over 0.2 eV had the right sign in 93% of pairs. The only three in oxides (Ga₂O₃ and ZnO) were all about 0.4 eV too shallow (34 to 71% of their depth). HSE06's gaps of GaN and AlN are 8% too narrow, and the other hybrids' 5 to 16% too wide. Oxides' gaps may be further off.", "relaxation_energies": "Missed. 20 were too large by 0.17 eV on average (53% of the measured mean), as an offset and not a factor, and the other hybrids' were larger still. In GaN about 0.07 eV of that comes from how the measured ones are defined. Changes within a host were good to 28%, and those over 0.1 eV had the right sign in 96% of pairs. Ten phonon energies were 37% too low, largely as they leave out the ions beyond the cell.", "light": "Missed. All 16 energies were too low, by 0.45 eV on average (17%; DD-r²SCAN's missed by 12% and HISS's by 11%) and by up to 1.3 in ZnO, though changes over 0.2 eV within a host all had the right sign. Ten widths in GaN were within 11% on average, but their order was unreliable.", "cross_sections": "Missed badly. 30 of 44 got a value. The 16 that release under three times their relaxation energy were off by a median factor of 10, and by up to 10⁵. The other 14 were off by a median factor of about 6,000, and by up to 10¹⁰ or more, nearly all too low, as were all 7 at attractive centres.", "barriers": "Missed. The cross-sections' own had a value for only 11, which missed by 0.02 eV on average, or as much as their size. Of the 16 classical barriers on the curves, 8 were under 0.1 eV, and the rest were 0.12 to 2.3 eV. So a high barrier or a small cross-section here doesn't show that the real capture is slow."}, "known_error": "A random sample, of 69 levels of 25 defects, was repeated in HSE06 in a cell about twice as large, at one k-point. In gaps over 2 eV the levels moved by 0.3% of the gap on average, the relaxation energies by 1.5% of their mean and the barriers by 5% of theirs. In narrower gaps those were 1.3%, 7% and 27%, the last mostly in a few cases. Cross-sections typically moved under twofold, but at worst by over 10⁵ (in Ge). By the later, fuller set of those repeats, about one in nine distances between the minima, and one in seven Huang–Rhys factors, moved by 10% or more. Searching 26 crossings in all coordinates changed their barriers by about 20% of their mean, and lowered 5 by over 0.1 eV. In a small cell, VASP's HSE06 repeated 172 sums of the two relaxation energies to 0.3% of their mean in the wider gaps, and to 0.5% in the narrower. In one more it ended in another electronic state, and was 55% higher. A barrier that rests on an extended curve is rough. Searching 61 defects again, with three times the random moves, found a lower state at 7 of their 183 stable charges (4%).", "definitions": "Q is the mass-weighted distance along the straight line from the higher charge's minimum (x = 0) to the lower's (x = 1). A charge's relaxation energy is its energy at the other's structure above its own minimum. Its phonon energy is from the cell's curvature along Q about that minimum, and its Huang–Rhys factor counts the phonons in its relaxation. A barrier on the curves is the least classical energy at which the two states meet, with the carrier at its band's edge. Tunnelling or a crossing off the line can make a real activation energy far lower, and a repulsive centre's field adds to it. Marcus's is (released − λ)²/4λ, for the mean relaxation energy λ, where the two are within twofold. A capture is inverted if it releases more than the final charge's relaxation energy. Light's energies are vertical ones, between the level and that band's edge. They're given where they lie in the gap and both charges keep the carrier on the defect, and don't show that it glows. A width is at half height, for a Gaussian. It takes one vibration along the line for all those in the cell, and so is narrower than they would give wherever soft and stiff ones both take part. A cross-section is for direct capture by many phonons alone, into one final structure, and is the coefficient over √(3kT/m), with the density-of-states mass. It leaves out capture through excited or hydrogen-like states, other vibrations, Auger capture and light, so a real one can be far larger. The carrier is taken to be in its band, though many oxides trap holes by themselves. A host's atom between the sites, with an empty site beside it, has sometimes just swung aside by about 1 Å, with its bonds whole. A small v is a vacancy.", "notes_with_values_in_HSE06_unless_they_name_another_method": ["Some of these results are doubtful; see the notes after them."], "band_gap_eV": {"HSE06": 1.14, "DD-r²SCAN": 1.15, "HISS": 1.42, "r²SCAN": 0.77}, "level_above_valence_band_eV": {"HSE06": 0.29, "DD-r²SCAN": 0.29, "HISS": 0.43}, "distance_between_the_minima_u½Å": {"HSE06": 1.33, "DD-r²SCAN": 1.19, "HISS": 1.53}, "longest_move_of_an_atom_Å": {"HSE06": 0.08, "DD-r²SCAN": 0.07, "HISS": 0.1}, "states": [{"charge": 0, "net_spin_μB": 1, "structure_in_HSE06": "One Zn lies 0.47 Å from a 4-fold site of Si, with 3 Si at 2.33 to 2.45 Å and 1 Bi at 2.66 Å. One Bi lies on a 4-fold site of Si, with 3 Si at 2.61 to 2.63 Å and 1 Zn at 2.66 Å. Those two atoms are 2.66 Å apart.", "relaxation_energy_eV": {"HSE06": 0.08, "DD-r²SCAN": 0.06, "HISS": 0.14}, "phonon_energy_meV": {"HSE06": 22, "DD-r²SCAN": 22, "HISS": 23}, "Huang_Rhys_factor": {"HSE06": 3.7, "DD-r²SCAN": 2.7, "HISS": 6.3}}, {"charge": -1, "net_spin_μB": 0, "structure_in_HSE06": "One Zn lies 0.49 Å from a 4-fold site of Si, with 3 Si at 2.33 Å and 1 Bi at 2.66 Å. One Bi lies on a 4-fold site of Si, with 3 Si at 2.62 Å and 1 Zn at 2.66 Å. Those two atoms are 2.66 Å apart.", "relaxation_energy_eV": {"HSE06": 0.13, "DD-r²SCAN": 0.11, "HISS": 0.19}, "phonon_energy_meV": {"HSE06": 26, "DD-r²SCAN": 26, "HISS": 27}, "Huang_Rhys_factor": {"HSE06": 5.1, "DD-r²SCAN": 4.2, "HISS": 6.9}}], "electron_capture": {"reaction": "Bi_Si–Zn_Si(0) + e⁻ → Bi_Si–Zn_Si(-1)", "centre": "neutral", "energy_released_eV": {"HSE06": 0.85, "DD-r²SCAN": 0.86, "HISS": 0.99}, "barrier_rests_on_an_extended_curve_in": "HSE06, DD-r²SCAN and HISS", "barrier_on_the_curves_eV": {"HSE06": 0.78, "DD-r²SCAN": 0.92, "HISS": 0.74}, "Marcus's_barrier_eV": {"HSE06": 1.3, "DD-r²SCAN": 1.79, "HISS": 1.02}, "emitted_light_eV": {"HSE06": 0.71, "DD-r²SCAN": 0.75, "HISS": 0.8}, "its_width_at_0_K_eV": {"HSE06": 0.14, "DD-r²SCAN": 0.13, "HISS": 0.17}, "absorbed_light_that_frees_the_carrier_eV": {"HSE06": 0.93, "DD-r²SCAN": 0.92, "HISS": 1.13}, "doubts_on_the_cross_section": "In HSE06 the capture releases over three times its relaxation energy, where one vibration gives far too little, and other routes usually take over.", "direct_multiphonon_cross_section_at_300_K_cm²": {"HSE06": 2.6e-24, "DD-r²SCAN": "under 1e-24", "HISS": 3.8e-24}, "in_HSE06": {"coupling_eV_per_u½Å": 0.0081, "coupling_taken_at": "Bi_Si–Zn_Si(0)", "Sommerfeld_factor_at_300_K": 1.0, "coefficient_at_300_K_cm³_per_s": 5.3e-17, "cross_section_cm²": {"150 K": "under 1e-24", "450 K": 2.8e-22}}}, "hole_capture": {"reaction": "Bi_Si–Zn_Si(-1) + h⁺ → Bi_Si–Zn_Si(0)", "centre": "attractive", "energy_released_eV": {"HSE06": 0.29, "DD-r²SCAN": 0.29, "HISS": 0.43}, "barrier_rests_on_an_extended_curve_in": "HSE06, DD-r²SCAN and HISS", "barrier_on_the_curves_eV": {"HSE06": "0.2 to 0.6, by where the extension begins", "DD-r²SCAN": "0.4 to 0.8, by where the extension begins", "HISS": "0.1 to 0.6, by where the extension begins"}, "Marcus's_barrier_eV": {"HSE06": 0.08, "DD-r²SCAN": 0.12, "HISS": 0.1}, "emitted_light_eV": {"HSE06": 0.21, "DD-r²SCAN": 0.23, "HISS": 0.29}, "its_width_at_0_K_eV": {"HSE06": 0.06, "DD-r²SCAN": 0.05}, "absorbed_light_that_frees_the_carrier_eV": {"HSE06": 0.42, "DD-r²SCAN": 0.4, "HISS": 0.62}, "no_cross_section": "The curves give none."}, "agreement_between_methods": {"the_level_lies": {"in the gap's lower half": "HSE06, DD-r²SCAN and HISS"}, "the_electron's_capture_is": {"inverted": "HSE06, DD-r²SCAN and HISS"}, "the_hole's_capture_is": {"inverted": "HSE06, DD-r²SCAN and HISS"}, "range_of_λ_among_the_hybrids_as_percent_of_its_mean": 69}, "atoms_in_HSE06": {"orbital_that_takes_the_carrier": "By Löwdin's projections at x = 0.5 and one k-point, which can make like atoms differ, it has 30% on Si3 (mostly p) and 8% on Si2 (mostly p), and 19% on the half of the atoms that is furthest from the defect.", "bonds_and_near_distances_that_change_most_Å_from_0_to_-1": ["Si3–Zn1 2.454 → 2.327", "Si12–Si7 2.361 → 2.337", "Si13–Si10 2.366 → 2.344", "Si8–Si2 2.357 → 2.335", "Si14–Si11 2.365 → 2.344", "Si1–Si9 2.355 → 2.335"], "columns": "atom | place at x = 0, in Å from the defect's middle | move to x = 1, in Å | moments at x = 0 and 1, in μB", "nearest_atoms": ["Zn1 | 0.75 0.81 -0.75 | 0.04 -0.05 -0.04 | 0.13 0.00", "Bi1 | -0.75 -0.81 0.75 | 0.00 0.03 0.00 | 0.02 0.00", "Si1 | -0.90 1.89 -1.99 | 0.00 0.01 0.07 | 0.04 0.00", "Si2 | 1.99 1.88 0.90 | -0.07 0.01 0.00 | 0.04 0.00", "Si3 | 1.96 -0.95 -1.96 | -0.04 0.02 0.03 | 0.24 0.00", "Si4 | -2.35 -2.37 -0.60 | 0.02 0.01 0.00 | 0.00 0.00", "Si5 | 0.61 -2.37 2.35 | 0.00 0.01 -0.02 | 0.00 0.00", "Si6 | -2.33 0.57 2.33 | 0.00 0.00 0.00 | 0.02 0.00", "Si7 | 3.25 0.50 -3.25 | 0.01 -0.06 -0.01 | 0.03 0.00", "Si8 | 0.54 3.20 2.21 | 0.00 0.02 0.02 | 0.03 0.00", "Si9 | -2.21 3.20 -0.53 | -0.02 0.02 0.00 | 0.03 0.00", "Si10 | 0.49 -2.24 -3.24 | 0.04 -0.01 -0.01 | 0.03 0.00", "Si11 | 3.24 -2.24 -0.49 | 0.01 -0.01 -0.04 | 0.03 0.00", "Si12 | 4.61 -0.88 -4.61 | 0.01 0.00 -0.01 | 0.03 0.00", "Si13 | 1.86 -3.61 -4.59 | 0.00 -0.01 -0.01 | 0.03 0.00", "Si14 | 4.60 -3.61 -1.86 | 0.01 -0.01 0.00 | 0.03 0.00"]}, "curves_in_HSE06": {"columns": "x | Q in u½Å | the cell's energy in eV above its own minimum, of Bi_Si–Zn_Si(0) | of Bi_Si–Zn_Si(-1). Brackets mark a point that the curve leaves out, as one charge's electrons are changing their state there or before it, and a dash one that wasn't obtained.", "points": ["-5.35 | -7.10 | 2.571 | (3.678)", "-3.84 | -5.10 | 1.384 | (2.395)", "-2.47 | -3.28 | 0.591 | 1.351", "-1.19 | -1.58 | 0.140 | 0.584", "0.00 | 0.00 | 0.000 | 0.132", "0.25 | 0.33 | 0.006 | 0.075", "0.50 | 0.66 | 0.024 | 0.034", "0.75 | 1.00 | 0.052 | 0.009", "1.00 | 1.33 | 0.079 | 0.000", "2.01 | 2.67 | (0.235) | 0.156", "2.95 | 3.91 | – | 0.632", "3.82 | 5.06 | – | 1.436", "4.66 | 6.18 | – | 2.643"]}, "host_crystal": {"primitive_cell_Å": ["0.0000 2.7221 -2.7221", "-2.7221 -2.7221 0.0000", "0.0000 2.7221 2.7221"], "supercell_matrix": [[-3, -6, -3], [-3, 0, 3], [-3, 0, -3]], "nearest_image_Å": 16.3, "means_over_directions_in_HSE06": {"optical_permittivity": 11.22, "static_permittivity": 11.2}, "masses_of_one_band_and_valley_in_HSE06": {"electron": {"density_of_states": 0.32, "harmonic_mean": 0.26}, "hole": {"density_of_states": 0.57, "harmonic_mean": 0.22}}}, "notes_on_the_results": {"notes_with_values_in_HSE06_unless_they_name_another_method": ["In HISS the range of the hole's barrier includes an extension from a point at which two orbitals seem to mix, which tends to be too high.", "In HISS the carrier changes its orbital on the defect between the minima. The curves keep to one orbital, so barriers beyond that change are less sure.", "In r²SCAN a carrier spread over the cell on relaxing, so there are no values."]}, "run_times": ["HSE06 relaxation and search for lower electronic states in our DFT code, 3 runs (216 atoms): 27 to 42 s each on one H100.", "HSE06 in our DFT code: both charges' relaxations, the points of both curves, and the searches for lower electronic states (216 atoms): 298 s on one H100.", "HSE06 relaxation of the perfect supercell, and band edges in the primitive cell, in our DFT code (216 atoms): 23 s on one H200.", "HSE06 electron–phonon couplings with the band edges in our DFT code (216 atoms): 234 s on one H100.", "DD-r²SCAN in our DFT code: both charges' relaxations, the points of both curves, and the searches for lower electronic states (216 atoms): 429 s on one H100.", "DD-r²SCAN relaxation of the perfect supercell, and band edges in the primitive cell, in our DFT code (216 atoms): 19 s on one H200.", "HISS in our DFT code: both charges' relaxations, the points of both curves, and the searches for lower electronic states (216 atoms): 430 s on one H100.", "HISS relaxation of the perfect supercell, and band edges in the primitive cell, in our DFT code (216 atoms): 29 s on one H100.", "r²SCAN in our DFT code: both charges' relaxations, the points of both curves, and the searches for lower electronic states (216 atoms): 3,116 s on 32 vCPUs (Intel Xeon).", "r²SCAN relaxation of the perfect supercell, and band edges in the primitive cell, in our DFT code (216 atoms): 34 s on 32 vCPUs (AMD EPYC)."]}